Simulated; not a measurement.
{"formula": "CsBr2F", "space_group": "P4/mmm", "property": "band gap under pressure", "method": {"name": "r²SCAN+rVV10, from cells of slightly less and more volume with the shape and atoms relaxed, at 0 K", "program": "dft", "known_error": "In our tests of r²SCAN on nine mostly stiff crystals without moments, the gap's dE/d ln V was on average 1.0 eV from the measured one and its dE/dP 7 meV per GPa, though a soft crystal's error per GPa can be many times that."}, "notes": ["The remaining notes are on the crystal's structure and ground state.", "The gap of a halide in r²SCAN+rVV10 is typically 25 to 35% too narrow, by our tests."], "caution": "Some of these results are doubtful; see the notes after them.", "structure": {"cell": {"a": 4.199, "c": 7.296}, "sites": [["Cs", "1a", 0, 0, 0], ["Br", "2h", 0.5, 0.5, 0.3378], ["F", "1c", 0.5, 0.5, 0]], "relaxed_in": "r²SCAN+rVV10", "starting_structure": "a calculated one from the Materials Project"}, "values": {"gap_slope_with_pressure_meV_per_GPa": -16.7, "gap_slope_with_log_volume_eV": 0.32, "least_direct_gap_slope_with_log_volume_eV": 0.07, "hydrostatic_bulk_modulus_GPa": 19.1}, "ground_state": {"method": "r²SCAN+rVV10", "program": "dft", "energy_above_hull_meV_per_atom": 11, "band_gap_eV": 2.1, "magnetic_order": "none"}, "notes_on_the_results": {"notes": ["With 2% less and more volume (steps of 0.02 in ln V), and the shape and atoms relaxed, the pressure changes by +0.41 and −0.36 GPa, which is a bulk modulus of 19.1 GPa. Each 1% of volume changes a by 0.43% and c by 0.13%.", "The r²SCAN+rVV10 gap changes by −7 meV when squeezed and by +6 meV when stretched, so dE/d ln V is 0.32 eV and dE/dP is −16.7 meV per GPa.", "The least direct gap changes by −2 meV when squeezed and by +1 meV when stretched, so its dE/d ln V is 0.07 eV and its dE/dP is −3.4 meV per GPa.", "A slope of under 1 eV in the volume is within the method's error, so even its sign is unsure."]}, "run_times": {"this_property": ["r²SCAN+rVV10 relaxation in a fixed cell, 5 runs (4 atoms, 294 k-points): from 9 s (1 step) to 15 s (3 steps) on 4 vCPUs (AMD EPYC), summing to 53 s.", "r²SCAN+rVV10 single point with band energies, 3 runs (4 atoms, 64 k-points): from 6 s (bands at 26 k-points) to 8 s (bands at 44 k-points) on 4 vCPUs (AMD EPYC), summing to 21 s.", "Together these used 4.9 vCPU-minutes."]}}